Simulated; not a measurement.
{"formula": "Ag2V2O7", "space_group": "C2/m", "property": "relaxed structure and formation energy", "method": {"name": "r²SCAN", "program": "dft", "known_error": "On oxides and halides in our tests, it missed measured formation enthalpies by 0.07 eV per atom and volumes by 1% on average. Its competing phases and elements may have used one too. Put on one zero, their energies agreed within 0.13 meV per atom in nine of ten, but about one magnetic run in fifty ended in another state."}, "notes": ["A learned potential took the relaxation's first steps, and DFT finished it. No distortion of lower symmetry was looked for, except any that an order of spins or orbitals brings, so the crystal may be unstable against one.", "The hull is built from a list of measured and predicted phases of these elements, in the same method. Most of those were relaxed by a learned potential and then loosely by DFT, which in a few left the potential's cell as it was.", "In our tests the cohesive energies of 22 transition metals missed by 0.4 eV per atom on average, and a compound carries its elements' errors in proportion.", "A label such as O1 counts that element's sites, in the structure's order.", "The formation energy is relative to fcc Ag, bcc V and O₂ molecules.", "r²SCAN can choose the wrong magnetic order, or give one to a crystal that really has none."], "caution": "Some of these results are doubtful; see the notes after them.", "values": {"formation_energy_eV_per_atom": -1.629, "energy_above_hull_meV_per_atom": 59, "cohesive_energy_eV_per_atom": 4.81, "band_gap_eV": 0.52, "gap_is_direct": false, "least_direct_gap_eV": 0.63, "density_g_per_cm3": 4.41, "volume_Å3_per_atom": 14.69, "magnetic_order": "antiferromagnetic", "kind_of_order_is_decided_in_this_method": true, "net_moment_μB_per_formula_unit": 0.0, "dimensions_of_bonding": 3, "is_polar": false, "nearest_neighbours_Å": {"V–O": 1.68, "Ag–O": 2.11}, "neighbours": {"Ag": "6 O (2 at 2.11, 2 at 2.14 and 2 at 2.90 Å)", "V": "4 O (2 at 1.68 and 2 at 1.75 Å) [VO₄ tetrahedron]", "O1": "2 V at 1.75 Å (180° apart)", "O2": "1 V at 1.75 Å and 2 Ag at 2.14 Å", "O3": "1 V at 1.68 Å and 2 Ag at 2.11 and 2.90 Å"}, "shortest_distances_of_other_pairs_Å": {"Ag–Ag": 3.38, "Ag–V": 3.47, "V–V": 3.51}, "lowest_mixture_of_other_formulas": [{"formula": "AgVO3", "space_group": "Cm", "share_of_atoms": 0.909, "formation_energy_eV_per_atom": -1.854, "structure_is_from": "the Materials Project"}, {"formula": "O2", "space_group": "C2/m", "share_of_atoms": 0.091, "formation_energy_eV_per_atom": -0.028, "structure_is_from": "the Materials Project"}], "energy_above_that_mixture_meV_per_atom": 59}, "structure": {"cell": {"a": 7.785, "b": 8.852, "c": 4.986, "beta": 109.81}, "sites": [["Ag", "4g", 0, 0.3094, 0], ["V", "4i", 0.2008, 0, 0.4148], ["O", "2c", 0, 0, 0.5], ["O", "4i", 0.3827, 0, 0.7373], ["O", "8j", 0.2046, 0.1556, 0.2255]], "relaxed_in": "r²SCAN", "before_relaxation": {"source": "a calculated one from the Alexandria database", "space_group": "C2/m", "cell": {"a": 8.395, "b": 9.038, "c": 5.216, "beta": 113.34}, "sites": [["Ag", "4g", 0, 0.3094, 0], ["V", "4i", 0.1901, 0, 0.4246], ["O", "2c", 0, 0, 0.5], ["O", "4i", 0.375, 0, 0.7519], ["O", "8j", 0.191, 0.1549, 0.2387]]}}, "notes_on_the_results": {"notes": ["Through its 6 O, Ag shares edges with 3 Ag, and corners with 6 V. Through its 4 O, V shares corners with 6 Ag and 1 V (V–O–V 180°).", "Another structure of this formula, one built by analogy with a form of Cu₂V₂O₇, in space group C2/c, lies 6 meV per atom below the crystal. That structure has a formation energy of −1.635 eV per atom and 15.5 Å³ per atom, and is listed with 22 atoms in its primitive cell. On its own mesh of k-points, that structure's gap is 0.6 eV in r²SCAN (a full calculation may find another magnetic order, and a gap that differs by about 1 eV).", "The band gap is indirect, from a point near k = (0.67, 0, −0.37) to a point near k = (0.21, 0, 0.06). The least direct gap lies at a point near k = (0.4, 0, −0.01). Here k is in the reciprocal axes of the conventional cell.", "Without a U, the gap in r²SCAN of a compound with moments on an open d shell can be several times too narrow."]}, "run_times": {"relaxation_and_ground_state": ["The learned potential PET-OMat, first guess at the structure, which DFT may not use (11 atoms): 11 s on 4 vCPUs (AMD EPYC).", "r²SCAN single point, 7 runs (11 atoms): from 8 s (175 k-points, light settings) to 16 s (60 k-points, spin-polarised) on 4 vCPUs (AMD EPYC), summing to 78 s.", "r²SCAN single point, 15 runs: from 10 s (11 atoms, 192 k-points, spin-polarised, light settings) to 25 s (11 atoms, 576 k-points) on 16 vCPUs, summing to 3.8 min.", "r²SCAN relaxation, 7 runs (11 atoms): from 9 s (240 k-points, 2 steps) to 35 s (288 k-points, 8 steps) on 16 vCPUs, summing to 2.5 min.", "r²SCAN single point with band energies, 3 runs (11 atoms, 288 k-points, spin-polarised): from 17 s (bands at 22 k-points) to 29 s (bands at 220 k-points) on 16 vCPUs (AMD EPYC), summing to 68 s.", "Together these used 2.1 vCPU-hours."]}}